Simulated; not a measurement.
{"material": "amorphous Dy₂Zr₂O₇ on monolayer MoS₂", "family": "amorphous insulators on monolayer channels", "design": {"channel": "MoS2", "host": "Zr", "guest": "Dy", "share": 0.5, "nitrogen": 0}, "what": "one cell of amorphous Dy₂Zr₂O₇", "formula": "Dy18Zr18O63", "method": "Quenched from the melt with the learned potential PET-MAD, which also gave the vibrations, and relaxed with its cell in r²SCAN (our DFT code). The gap with vibrations is from one snapshot, so its difference from the gap at rest is noisy. A gap is at Γ. It passes over one filled level for every 20 anions, and up to as many empty ones that are spread over fewer than ten atoms. The optical permittivity is from r²SCAN in VASP.", "check_against_measurements": {"summary": "This method failed its check, against 20 barriers for holes by photoemission on MoS₂ and WS₂ of one or more layers. A change of insulator was 1.31 eV off (root mean square), where 0.5 was allowed and predicting no change gives 1.28. The values were 1.0 eV off, and the worst, one each of TiO₂ and ZnO, 2.5 eV. Three changes of channel on silica were 0.95 eV off, against 0.57. Six conduction edges by internal photoemission were from 0.4 eV too low to 1.4 eV too high. These figures are from before hydrogen was tethered to the anions in the melt. The channel's gap, which the barrier for electrons subtracts, is unchecked, as are the density, the permittivity and the bonds.", "properties": {}}, "known_limit": "Where our DFT code holds a lanthanide's 4f shell in the core, it uses pslibrary's PAW files with an added f projector. That projector was set by agreement with VASP, so a repeat in VASP isn't wholly independent.", "caveats": ["The learned potential treated Dy as Y. DFT has Dy with its 4f shell in the core, so the edges leave out any 4f levels.", "By our own rule, a cell is partly crystallised if its cations' strongest Bragg peak is over half a perfect crystal's. Glassy ones have 0.15 to 0.4 of it, and some lie between.", "The hybrid's gaps of these glasses can miss those of real films by about 2 eV either way. Silica's is 9.9 eV against a measured 8.9 (Afanas'ev and Stesmans, 2000)."], "quench_ps": 14.1, "partly_crystallised": false, "density_g_cm3": 6.798, "optical_permittivity_zz": 4.16, "gap_ev": {"r2scan": 4.268, "hse06": 5.299, "dielectric_dependent_pbe0": 5.971, "dielectric_dependent_pbe0_with_vibrations": 5.721}, "cations": {"Dy": {"anions_around": 6.889, "median_bond_angstrom": 2.32}, "Zr": {"anions_around": 6.5, "median_bond_angstrom": 2.123}}, "largest_force_left_ev_angstrom": 0.043, "structure_from_learned_potential": {"lattice_angstrom": [[11.118, 0.0, 0.0], [0.0, 11.118, 0.0], [0.0, 0.0, 11.118]], "sites_fractional": [["O", 0.7564, 0.4233, 0.554], ["Zr", 0.7933, 0.5968, 0.5939], ["O", 0.0153, 0.3935, 0.418], ["O", 0.2107, 0.4008, 0.682], ["Zr", 0.0998, 0.7409, 0.3981], ["Zr", 0.894, 0.1388, 0.7185], ["O", 0.0256, 0.1509, 0.3845], ["Zr", 0.9127, 0.5222, 0.3246], ["O", 0.978, 0.2812, 0.6192], ["O", 0.8106, 0.0707, 0.5511], ["Dy", 0.6121, 0.3041, 0.633], ["O", 0.0916, 0.8172, 0.5725], ["O", 0.7406, 0.8163, 0.5596], ["O", 0.7778, 0.4021, 0.3046], ["O", 0.9211, 0.8654, 0.4141], ["Dy", 0.4476, 0.8618, 0.0004], ["Dy", 0.6918, 0.8079, 0.7988], ["Dy", 0.8596, 0.2488, 0.4295], ["O", 0.0399, 0.0383, 0.6528], ["Dy", 0.3691, 0.6642, 0.2382], ["O", 0.2953, 0.7443, 0.0622], ["O", 0.7521, 0.248, 0.77], ["Zr", 0.7718, 0.7908, 0.3417], ["Dy", 0.7364, 0.2951, 0.126], ["O", 0.939, 0.52, 0.6985], ["O", 0.4697, 0.841, 0.2072], ["O", 0.5628, 0.3287, 0.2452], ["O", 0.8438, 0.724, 0.9376], ["O", 0.761, 0.1167, 0.0347], ["Zr", 0.3587, 0.4865, 0.5394], ["Zr", 0.9061, 0.5879, 0.0539], ["O", 0.8898, 0.748, 0.7037], ["Dy", 0.2736, 0.7714, 0.6367], ["O", 0.5578, 0.1443, 0.5258], ["O", 0.0598, 0.7076, 0.0354], ["O", 0.2674, 0.9766, 0.9871], ["O", 0.8104, 0.4412, 0.9981], ["O", 0.4683, 0.0819, 0.2626], ["O", 0.5832, 0.2931, 0.9965], ["Zr", 0.3859, 0.9381, 0.3475], ["Zr", 0.014, 0.7145, 0.8352], ["Dy", 0.62, 0.1215, 0.8937], ["Dy", 0.4479, 0.3956, 0.0913], ["O", 0.2549, 0.9901, 0.218], ["O", 0.2572, 0.1668, 0.7018], ["O", 0.9967, 0.1944, 0.8565], ["Zr", 0.4974, 0.5753, 0.7889], ["O", 0.4581, 0.4137, 0.6915], ["Dy", 0.1655, 0.4015, 0.263], ["Zr", 0.0672, 0.4694, 0.5816], ["O", 0.1882, 0.6834, 0.798], ["O", 0.7866, 0.145, 0.2751], ["O", 0.0472, 0.8861, 0.884], ["O", 0.2638, 0.3508, 0.4424], ["O", 0.8295, 0.9742, 0.7799], ["O", 0.7199, 0.6204, 0.411], ["O", 0.3145, 0.269, 0.2009], ["Zr", 0.5977, 0.486, 0.341], ["Dy", 0.6437, 0.0141, 0.1806], ["O", 0.6552, 0.9102, 0.9651], ["O", 0.2839, 0.2234, 0.9496], ["O", 0.6703, 0.6022, 0.732], ["Dy", 0.1465, 0.1861, 0.5323], ["O", 0.381, 0.4767, 0.9049], ["O", 0.0772, 0.8425, 0.2513], ["O", 0.4569, 0.9134, 0.5238], ["O", 0.0269, 0.5254, 0.9182], ["Dy", 0.9134, 0.3804, 0.8434], ["Zr", 0.3341, 0.1111, 0.1063], ["O", 0.3047, 0.9373, 0.737], ["O", 0.9516, 0.6195, 0.4827], ["O", 0.5158, 0.3833, 0.474], ["O", 0.9878, 0.4533, 0.1705], ["O", 0.0232, 0.0095, 0.0839], ["Zr", 0.3335, 0.3072, 0.7971], ["O", 0.3153, 0.0886, 0.4735], ["Dy", 0.1575, 0.0539, 0.8391], ["O", 0.1986, 0.592, 0.5369], ["Zr", 0.9287, 0.8945, 0.5999], ["O", 0.8526, 0.6597, 0.2181], ["O", 0.5811, 0.9752, 0.7151], ["O", 0.4146, 0.636, 0.6482], ["O", 0.8047, 0.8949, 0.1895], ["O", 0.2799, 0.7883, 0.3906], ["Zr", 0.644, 0.9759, 0.5384], ["Dy", 0.4291, 0.2352, 0.3748], ["Zr", 0.1448, 0.8688, 0.0844], ["Dy", 0.9577, 0.0137, 0.2663], ["O", 0.5342, 0.5564, 0.1858], ["Dy", 0.2171, 0.5839, 0.9752], ["O", 0.2831, 0.5051, 0.1442], ["O", 0.5098, 0.7315, 0.869], ["O", 0.4893, 0.0562, 0.0336], ["O", 0.6427, 0.9163, 0.3621], ["O", 0.4345, 0.5752, 0.4011], ["Dy", 0.8624, 0.9425, 0.9864], ["O", 0.4784, 0.1932, 0.7593], ["Zr", 0.4058, 0.0526, 0.646], ["O", 0.1152, 0.5913, 0.3068]]}, "structure_after_r2scan": {"lattice_angstrom": [[10.94, -0.121, 0.104], [-0.121, 11.151, 0.096], [0.104, 0.096, 11.165]], "sites_fractional": [["O", 0.7634, 0.4258, 0.5542], ["Zr", 0.7948, 0.5974, 0.597], ["O", 0.0091, 0.4011, 0.4137], ["O", 0.211, 0.4035, 0.6862], ["Zr", 0.1029, 0.7366, 0.4], ["Zr", 0.8959, 0.1401, 0.7169], ["O", 0.031, 0.16, 0.3745], ["Zr", 0.8978, 0.5217, 0.3286], ["O", 0.9828, 0.2788, 0.6112], ["O", 0.8127, 0.0732, 0.5502], ["Dy", 0.6132, 0.305, 0.631], ["O", 0.0937, 0.8187, 0.57], ["O", 0.7371, 0.8173, 0.5659], ["O", 0.7689, 0.3974, 0.3066], ["O", 0.9168, 0.8722, 0.4147], ["Dy", 0.4492, 0.859, 0.0023], ["Dy", 0.6946, 0.8075, 0.8004], ["Dy", 0.8603, 0.2451, 0.4259], ["O", 0.0421, 0.0392, 0.651], ["Dy", 0.354, 0.6595, 0.2406], ["O", 0.2929, 0.741, 0.0636], ["O", 0.7547, 0.2494, 0.7689], ["Zr", 0.7692, 0.7926, 0.3419], ["Dy", 0.7304, 0.2916, 0.1272], ["O", 0.9406, 0.5185, 0.6991], ["O", 0.4707, 0.8393, 0.2067], ["O", 0.5567, 0.3329, 0.2428], ["O", 0.8401, 0.7253, 0.9378], ["O", 0.7633, 0.1171, 0.0328], ["Zr", 0.3579, 0.4858, 0.5425], ["Zr", 0.9017, 0.5913, 0.0561], ["O", 0.891, 0.7469, 0.7038], ["Dy", 0.2817, 0.7767, 0.6296], ["O", 0.5597, 0.1459, 0.525], ["O", 0.0574, 0.707, 0.0346], ["O", 0.2719, 0.9735, 0.9881], ["O", 0.8098, 0.4377, 0.0045], ["O", 0.4725, 0.0844, 0.2615], ["O", 0.5801, 0.2882, 0.9972], ["Zr", 0.395, 0.9346, 0.3487], ["Zr", 0.0167, 0.7143, 0.8336], ["Dy", 0.6214, 0.1207, 0.8926], ["Dy", 0.4438, 0.3958, 0.0903], ["O", 0.2583, 0.9842, 0.2201], ["O", 0.258, 0.1698, 0.6999], ["O", 0.9971, 0.1959, 0.8533], ["Zr", 0.4945, 0.5777, 0.787], ["O", 0.4607, 0.4152, 0.6914], ["Dy", 0.1606, 0.3998, 0.2656], ["Zr", 0.0666, 0.4643, 0.5804], ["O", 0.1934, 0.6885, 0.7976], ["O", 0.7894, 0.1424, 0.2723], ["O", 0.0468, 0.8859, 0.8844], ["O", 0.258, 0.3494, 0.4462], ["O", 0.8309, 0.974, 0.7801], ["O", 0.7181, 0.6192, 0.4122], ["O", 0.3111, 0.2654, 0.2028], ["Zr", 0.5902, 0.4901, 0.3357], ["Dy", 0.6445, 0.0099, 0.1771], ["O", 0.657, 0.908, 0.9673], ["O", 0.2824, 0.2186, 0.9499], ["O", 0.6728, 0.6, 0.737], ["Dy", 0.1483, 0.1799, 0.5297], ["O", 0.3794, 0.4749, 0.9037], ["O", 0.0748, 0.8364, 0.252], ["O", 0.4543, 0.9116, 0.5305], ["O", 0.0243, 0.5289, 0.9174], ["Dy", 0.9107, 0.3794, 0.8478], ["Zr", 0.3362, 0.1089, 0.1087], ["O", 0.2998, 0.94, 0.7369], ["O", 0.9527, 0.6216, 0.4781], ["O", 0.514, 0.3832, 0.4734], ["O", 0.9866, 0.4674, 0.1774], ["O", 0.0293, 0.0102, 0.0822], ["Zr", 0.333, 0.3075, 0.7979], ["O", 0.3167, 0.0854, 0.4736], ["Dy", 0.1597, 0.0537, 0.8431], ["O", 0.1975, 0.5922, 0.5406], ["Zr", 0.9306, 0.8959, 0.5992], ["O", 0.846, 0.6609, 0.2183], ["O", 0.5811, 0.9787, 0.7171], ["O", 0.4172, 0.6359, 0.6428], ["O", 0.8072, 0.8949, 0.1897], ["O", 0.2837, 0.7911, 0.3978], ["Zr", 0.6432, 0.9752, 0.5418], ["Dy", 0.4269, 0.2348, 0.3741], ["Zr", 0.1456, 0.8653, 0.0853], ["Dy", 0.9625, 0.0153, 0.2646], ["O", 0.5269, 0.5586, 0.1815], ["Dy", 0.2156, 0.5833, 0.9732], ["O", 0.2786, 0.4988, 0.1371], ["O", 0.5062, 0.7345, 0.8634], ["O", 0.4925, 0.0525, 0.0349], ["O", 0.637, 0.9154, 0.3645], ["O", 0.4322, 0.5752, 0.3996], ["Dy", 0.8645, 0.9422, 0.9855], ["O", 0.4801, 0.1949, 0.7601], ["Zr", 0.4056, 0.0565, 0.6471], ["O", 0.1525, 0.5959, 0.308]]}, "run_times": ["r²SCAN and HSE06 on the channel in our DFT code, 2 runs (3 to 12 atoms): 8 to 30 s each on 16 vCPUs (AMD EPYC, Intel Xeon).", "melt, quench and vibrations of the glass with PET-MAD, 6 runs (99 atoms): 1,645 to 2,192 s each on 4 vCPUs (AMD EPYC).", "r²SCAN relaxation of the glass in our DFT code, 6 runs (99 atoms): 100 to 491 s each on 16 vCPUs (AMD EPYC, Intel Xeon).", "levels of the glass in our DFT code, once with HSE06 and twice with dielectric-dependent PBE0, 6 runs (99 atoms): 226 to 477 s each on 16 vCPUs (AMD EPYC, Intel Xeon).", "melt and quench of the film with PET-MAD, 16 runs (122 atoms): 630 to 2,782 s each on 4 vCPUs (AMD EPYC, Intel Xeon).", "relaxation of the sheet on the film with PET-MAD and D3, 16 runs (158 atoms): 476 to 1,164 s each on 4 vCPUs (AMD EPYC).", "r²SCAN+rVV10 relaxation of the stack in our DFT code, 16 runs (158 atoms): 69 to 206 s each on 16 vCPUs (AMD EPYC, Intel Xeon)."]}